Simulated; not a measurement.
{"formula": "La2CoC", "space_group": "Immm", "property": "surface energy and work function", "of": {"face": "(0 0 1)", "termination": "La, with CoC at 1.77 Å beneath it as cut"}, "method": {"name": "r²SCAN+rVV10 on a slab", "program": "dft", "known_error": "In our r²SCAN tests on four faces of Fe and Ni, work functions were 0.25 to 1.0 eV too low, and Fe's mean surface energy matched measurement; other magnets' are untested."}, "notes": ["The slab was started in the crystal's magnetic order, and no other was tried at the face.", "The surface stress is rough: in our test on one face of a metal, it went from 0.8 to 1.9 N/m with the mesh and the thickness.", "Layers, chains or molecules can stay where the learned potential left them, with forces under the limit, so the outer atoms' moves are unsure.", "The moments are sizes, for each element's outermost atoms, however deep those lie. Each is within a sphere whose radius is about 0.4 of its atom's shortest bond, so a change in that bond at the face changes the value by that alone.", "The cut breaks no bond between nearest neighbours.", "The slab is bare and stoichiometric. A learned potential (PET-OMat) chose its cut and starting positions, from which r²SCAN+rVV10 relaxed it. A reconstruction may have been missed, and no other thickness was tried.", "The remaining notes are on the crystal's structure and ground state.", "r²SCAN puts the magnetic metals Cr, Fe and Co too low in energy beside many of their compounds, so one that has been made can seem unstable, most of all where that element is among its competing phases.", "r²SCAN+rVV10 can give a metal moments that are too large, or that the real one lacks, and can choose the wrong order."], "values": {"surface_energy_J_per_m2": 0.6, "cleavage_energy_meV_per_A2": 75.5, "work_function_eV": 3.1, "tensile_surface_stress_averaged_over_directions_N_per_m": 0.4, "outer_atoms_move_out_from_slab_middle_A": {"La": -0.04}, "moment_within_spheres_of_topmost_atoms_μB": {"Co": 0.25}, "their_moment_within_spheres_in_the_crystal_μB": {"Co": 0.45}}, "structure": {"cell": {"a": 3.621, "b": 3.766, "c": 14.248}, "sites": [["La", "4i", 0, 0, 0.3756], ["Co", "2a", 0, 0, 0], ["C", "2b", 0, 0.5, 0.5]], "relaxed_in": "r²SCAN+rVV10", "starting_structure": "a calculated one from the Alexandria database", "slab": {"atoms": 8, "thickness_A": 14.2, "surface_cell": {"a": 3.62, "b": 3.77, "gamma": 90.0}}}, "ground_state": {"method": "r²SCAN+rVV10", "program": "dft", "energy_above_hull_meV_per_atom": 17, "magnetic_order": "antiferromagnetic"}, "run_times": {"this_property": ["The learned potential PET-OMat, first guess at the structure, which DFT may not use (8 atoms): 12 s on 4 vCPUs (AMD EPYC).", "The learned potential PET-OMat, screening and relaxations of candidate slabs (at most 96 atoms, 12 faces): 3.9 min on 16 vCPUs (Intel Xeon).", "r²SCAN+rVV10 relaxation in a fixed cell, 2 runs (8 atoms, 100 k-points, spin-polarised, cell with vacuum, 5 steps): 50 to 54 s each on 16 vCPUs (Intel Xeon).", "r²SCAN+rVV10 single point, 2 runs (8 atoms, spin-polarised): 44 s (1,125 k-points) and 1.7 min (225 k-points, cell with vacuum) on 16 vCPUs (Intel Xeon).", "Together these used 2.2 vCPU-hours."]}}